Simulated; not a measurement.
{"formula": "Ni6Si2B", "space_group": "P-62m", "property": "electron–phonon coupling and superconductivity", "method": {"name": "An attempt at harmonic phonons and their coupling to the electrons by linear response in r²SCAN, without spin–orbit coupling", "program": "dft", "known_error": "In our tests, several metals that have been made had an imaginary phonon in PBEsol, and of the 48 that didn't, three had one in r²SCAN."}, "values": {"electron_phonon_coupling_lambda": null, "superconducting_temperature_K": null}, "structure": {"cell": {"a": 6.071, "c": 2.819}, "sites": [["Ni", "3f", 0.245, 0, 0], ["Ni", "3g", 0.6106, 0, 0.5], ["Si", "2c", "1/3", "2/3", 0], ["B", "1b", 0, 0, 0.5]], "relaxed_in": "r²SCAN", "starting_structure": "a measured one from the Crystallography Open Database"}, "ground_state": {"method": "r²SCAN", "program": "dft", "energy_above_hull_meV_per_atom": 0, "magnetic_order": "none"}, "notes_on_the_results": {"notes": ["No value is given. In r²SCAN it has an imaginary harmonic phonon, of 2.6i meV at q = (0.5, 0, 0.5) in the reciprocal axes of the cell that is given, but the energy's curvature along that mode is only −0.072 eV/Å². That is small enough to be an error of the meshes or the functional. In that phonon, Ni has 66% of the atoms' mean square displacement, Si 19% and B 15%. That displacement is 55% in the plane of a and b and 45% along c. Of the mean square motion between Ni and its nearest neighbours (B, Si and Ni), 10% is along the bonds and the rest across them. There were 2 runs, in which the phonons' mesh, the k-points and the Fermi surface's mesh stood for supercells of the following widths. At 11, 34 and 90 Å, a calculated phonon was imaginary, at 2.5i meV. At 11, 45 and 90 Å, a calculated phonon was imaginary, at 2.6i meV."]}, "run_times": {"this_property": ["r²SCAN single point, 2 runs (9 atoms): 5 s (128 k-points) and 25 s (1,088 k-points) on 4 vCPUs (Intel Xeon).", "r²SCAN relaxation (9 atoms, 468 k-points, 5 steps): 28 s on 4 vCPUs (Intel Xeon).", "r²SCAN DFPT electron–phonon coupling with its ground state, Boltzmann resistivity and Eliashberg equations, stopped early after an imaginary phonon, 2 runs (9 atoms, 16-point q-mesh): 3.8 min (432 k-points) and 4.9 min (1,024 k-points) on 60 vCPUs (Intel Xeon).", "Together these used 8.7 vCPU-hours."]}}